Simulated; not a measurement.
{"step": "SiH3SiH2SiH2* → SiH3SiH2* + SiH2*", "face": "NbSi₂(10-12)", "about": "Part of a network of reactions for the thermal atomic layer deposition of NbSi2 on itself. The slab was cut from the crystal at rev-vdW-DF2's lattice (a = 4.810, c = 6.607 Å), and is 7.6 Å thick, with its lowest 52% of atoms held and Si outermost. In rev-vdW-DF2 it had the lowest surface energy, by only 1 to 3%, of 24 endings of 6 low-index faces that aren't polar, each in its smallest cell, at chemical potentials midway between those of the film's equilibria with its two neighbouring solids. In rev-vdW-DF2's tests of this slab with Cl, CO and an adatom, a finer k-mesh than the energies' moved an energy of adsorption by up to 0.006 eV (0.5%), a wider cell (where the site was the same) by 0.01 eV (1.0%), and more held layers by 0.03 eV (2.5%), where the percentages are of those energies' mean size.", "method": "Plane-wave PAW DFT in our DFT code. rev-vdW-DF2 made the structures and vibrations, from starts that learned potentials proposed, and r²SCAN+rVV10, optB88-vdW and RPBE are single points on those structures. optB88-vdW is close kin to rev-vdW-DF2, so their agreement shows little, and RPBE has no dispersion, so it binds large fragments too weakly. A star marks what is adsorbed. Each fragment is alone in its cell on a clean face, where a film that grows is crowded and rough. Energies are electronic, with no zero-point energy unless they say so. The slab is Nb27Si60, with its lowest 45 atoms held, in a cell of 1.53 nm² by 25 Å, with a dipole correction. Its k-mesh is 2×2 shifted for structures and 3×3 shifted for energies, which are extrapolated from a Gaussian smearing of 0.2 eV. Each energy had a search for lower electronic states. rev-vdW-DF2's also tested for a magnet, and the other methods have spin only where it found one. Wavenumbers are with the slab held still, so by the reduced mass the stretch of a bond to one of its atoms is too low, by up to about half where that atom is much the lighter. Reactants and products are each at their lowest found, and apart, from runs that aren't among those timed here. Atoms count as bonded within 1.22 times the sum of their covalent radii plus 0.1 Å, and hollows of different stacking aren't told apart.", "search": "The learned potential PET-MAD began 36 scans and 80 guesses with the bonds half made, and refined the lowest, which it also tried at 24 other places. Another learned potential climbed from 32 copies of the lowest tops. DFT tried 1 of the lowest paths, and a lower one may exist. Moves between sites and conformers are taken to be faster than the step. One calculator jumped between all these structures, which is the likely cause of any warning on its trajectory's energy.", "known_errors": ["Against 15 barriers of small molecules on Ru, Rh, Ir and NiAl, derived from measurements (three are those of functionals that match molecular beams, one of them RPBE), the mean absolute error was 0.41 eV (46% of the mean size) in rev-vdW-DF2, 0.50 (55%) in r²SCAN+rVV10, 0.35 (39%) in optB88-vdW and 0.16 (18%) in RPBE. On average rev-vdW-DF2 put the 7 from the gas 0.56 eV (77%) too low, the 5 splittings on the surface 0.29 eV (31%) too low and the 3 recombinations 0.28 eV (22%) too high. In rev-vdW-DF2, 29 differences between them of over 0.2 eV (0.87 on average) were 58% off, and 86% had the right sign. So rev-vdW-DF2 missed our pass mark (0.2 eV and 25%, with differences under 50% off and 85% right in sign). RPBE met it. Trends between faces are barely tested. No measured case had a halogen, a precursor or a large ligand, or was on Mo or a silicide.", "A random 162 steps were searched again on PET-MAD alone, about three times as hard and from another seed. In rev-vdW-DF2 its top was over 0.1 eV lower (about 14% of a typical barrier) in 24, and that much higher in 11. Only 10 of the lower ones were converged saddles that lead to the products, and those were at most 0.5 eV lower.", "As a test of the program alone, VASP made r²SCAN+rVV10 single points on the same structures for 1099 steps of smaller fragments without spin. Its barriers differed from our DFT code's by a mean 0.004 eV (0.6% of their mean size), and by at most 0.03."], "outcome": "The top is a saddle that was converged on DFT's forces, with a negative curvature along its mode. DFT relaxations from its two sides gave the structures before and after it. Those could stop at 0.05 eV/Å, so either may be a shelf and no true minimum.", "top_above_the_reactants_eV": {"rev-vdW-DF2": 0.37, "r²SCAN+rVV10": 0.43, "optB88-vdW": 0.41, "RPBE": 0.26, "range": "0.17 eV, 46% of their mean size (0.06 eV without RPBE)"}, "reaction_energy_eV": {"rev-vdW-DF2": -0.6, "r²SCAN+rVV10": -0.63, "optB88-vdW": -0.29, "RPBE": -0.53, "range": "0.34 eV, 66% of their mean size (0.34 eV without RPBE)", "signs": "agree"}, "rates": {"about": "By transition-state theory, at kT/h over the highest in free energy of the top and the two sides, with no tunnelling, diffusion or count of equivalent paths. Where two fragments meet, a constant is per site, and is to be multiplied by both coverages. The adsorbate's atoms vibrate harmonically on a rigid slab, with imaginary modes and those under 50 cm⁻¹ raised to that, which understates the entropy of what is loosely bound.", "°C": [200, 300, 400], "forward": {"rev-vdW-DF2_zero_point_change_to_the_top_eV": -0.02, "rev-vdW-DF2_prefactor_over_the_top_at_300_°C_per_s": "4.6e+13", "log10_rate_constant_per_s": {"rev-vdW-DF2": [9.9, 10.6, 11.1], "r²SCAN+rVV10": [9.3, 10.1, 10.7], "optB88-vdW": [9.4, 10.2, 10.8], "RPBE": [11.0, 11.6, 11.9], "range": [1.7, 1.5, 1.2], "range_without_RPBE": [0.6, 0.5, 0.4]}}, "backward": {"rev-vdW-DF2_zero_point_change_to_the_top_eV": 0.03, "rev-vdW-DF2_prefactor_over_the_top_at_300_°C_per_s": "1.2e+14", "log10_rate_constant_per_s": {"rev-vdW-DF2": [3.4, 5.3, 6.7], "r²SCAN+rVV10": [2.4, 4.5, 6.0], "optB88-vdW": [6.2, 7.6, 8.7], "RPBE": [5.3, 6.9, 8.0], "range": [3.8, 3.1, 2.7], "range_without_RPBE": [3.8, 3.1, 2.7]}}}, "in_rev-vdW-DF2": {"apart": {"SiH3SiH2SiH2*": "Si to 1 Nb and 1 Si; H to 1 Nb (×3); Si to 2 Nb and 1 Si", "SiH2*": "Si to 2 Nb and 2 Si; H to 1 Nb", "SiH3SiH2*": "Si to 1 Nb and 2 Si; H to 1 Nb (×3); Si to 2 Nb and 2 Si"}, "along_the_path": {"before": {"eV_against_the_top_on_the_structures_mesh": -0.02, "parting_Si1–Si4_Å": 2.58, "bonded": "Si to 2 Nb and 2 Si; H to 1 Nb (×2); Si to 1 Nb and 2 Si"}, "top": {"eV_against_the_top_on_the_structures_mesh": 0.0, "parting_Si1–Si4_Å": 2.73, "bonded": "Si to 2 Nb and 3 Si; H to 1 Nb (×2); Si to 1 Nb and 2 Si"}, "after": {"eV_against_the_top_on_the_structures_mesh": -0.46, "parting_Si1–Si4_Å": 3.85, "bonded": "Si to 2 Nb and 1 Si; H to 1 Nb (×2); Si to 1 Nb and 1 Si"}}, "at_the_top": {"bonds_to_the_slab_Å": {"Si1–Nb(s)": [2.63, 2.63], "Si1–Si(s)": [2.66, 2.92, 2.93], "H2–Nb(s)": [1.92], "Si4–Si(s)": [2.49, 2.8], "Si4–Nb(s)": [2.81], "H5–Nb(s)": [1.99]}, "own_bonds_Å": {"Si1–H2": 1.71, "Si1–H3": 1.5, "Si1–Si4": 2.73, "Si4–H5": 1.63, "Si4–H6": 1.51, "Si4–Si7": 2.38, "Si7–H8": 1.5, "Si7–H9": 1.5, "Si7–H10": 1.49}, "bader_charge_e": -0.54, "bader_charges_e": {"Si1": 0.83, "Si4": 0.95, "Si7": 1.97}, "work_function_eV": {"clean": 4.98, "with_it": 4.74}, "d_band_centre_of_the_bonded_atoms_when_clean_eV": 0.62, "largest_move_of_a_slab_atom_Å": 0.15, "wavenumbers_cm-1": "36i 57 89 100 130 169 201 226 266 390 424 444 455 472 497 594 625 680 824 899 911 1145 1209 1356 1379 2023 2080 2130 2147 2149", "structure_Å": "Si1 0.00 0.00 0.98; H2 1.45 -0.88 1.19; H3 0.07 0.45 2.42; Si4 -2.47 -1.06 1.45; H5 -3.62 -2.01 0.80; H6 -1.92 -2.03 2.47; Si7 -3.76 0.45 2.77; H8 -5.22 0.19 2.55; H9 -3.42 0.19 4.20; H10 -3.46 1.87 2.45; Nb(s) 0.15 1.53 -1.15; Nb(s) 1.53 -1.36 -0.67; Si(s) -2.18 0.51 -0.45; Si(s) 2.51 1.14 0.02; Si(s) -0.74 -2.61 -0.11; Nb(s) -3.09 -2.02 -1.12"}}, "run_times": ["a search for a fragment's poses with the learned potential PET-MAD (97 atoms): 736 s on 16 vCPUs (AMD EPYC).", "a search for a step's saddles with the learned potential PET-MAD (97 atoms): 2,711 s on 16 vCPUs (AMD EPYC).", "rev-vdW-DF2 search for a saddle and its ends in our DFT code, with the learned potential PET-MAD choosing the steps (97 atoms): 424 s on 16 vCPUs (AMD EPYC).", "rev-vdW-DF2 relaxation of a slab in our DFT code (87 atoms): 33 s on 16 vCPUs (AMD EPYC).", "rev-vdW-DF2 single point on a slab in our DFT code, with a search for lower electronic states, 3 runs (87 to 97 atoms): 16 to 310 s each on 16 vCPUs (AMD EPYC).", "r²SCAN+rVV10 single point on a slab in our DFT code, with a search for lower electronic states, 2 runs (87 to 97 atoms): 89 to 169 s each on 16 vCPUs (AMD EPYC).", "optB88-vdW single point on a slab in our DFT code, with a search for lower electronic states, 2 runs (87 to 97 atoms): 48 to 68 s each on 16 vCPUs (AMD EPYC).", "RPBE single point on a slab in our DFT code, with a search for lower electronic states, 2 runs (87 to 97 atoms): 24 to 65 s each on 16 vCPUs (AMD EPYC).", "searches for saddles and their ends with a learned potential, and not DFT (97 atoms): 11 s on one shared H100.", "rev-vdW-DF2 force constants of an adsorbate by finite differences in our DFT code, 2 runs (97 atoms): 498 to 581 s each on 16 vCPUs (AMD EPYC)."]}